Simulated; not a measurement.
{"formula": "CaZn2WN4", "space_group": "Pmn2_1", "property": "electronic permittivity and Born charges", "method": {"name": "HSE06 perturbation theory, with the ions held, on the structure from r²SCAN", "program": "dft", "known_error": "In our tests of HSE06 on 19 crystals without moments, the electronic permittivity was typically 2% from the measured one, and at worst 35% too low."}, "notes": ["The indices and the reflectance, at normal incidence, hold well below the gap and above the vibrations, and the polarisability is by Clausius and Mossotti's relation. A single permittivity is a mean over directions, and the single index and the reflectance follow from the mean electronic permittivity. The principal indices are listed lowest first, and the birefringence is their spread.", "Tensors have x along a and y in the plane of a and b, and a Born tensor is that of the atom at its site's listed position, with a row for each direction of the field. An element's sites are numbered in the structure's order.", "The structure's stability wasn't tested in HSE06.", "The values leave out spin–orbit coupling.", "The remaining notes are on the crystal's structure and ground state.", "The gap in r²SCAN is typically 20 to 30% too narrow, by our tests."], "structure": {"cell": {"a": 7.142, "b": 5.632, "c": 5.36}, "sites": [["Ca", "2a", 0, 0.1861, 0], ["Zn", "4b", 0.2472, 0.3262, 0.4836], ["W", "2a", 0, 0.8096, 0.4788], ["N", "2a", 0, 0.1388, 0.5475], ["N", "2a", 0, 0.7783, 0.1318], ["N", "4b", 0.2107, 0.6621, 0.6099]], "relaxed_in": "r²SCAN", "starting_structure": "a calculated one from the Alexandria database"}, "values": {"electronic_permittivity": 5.47, "refractive_index": 2.34, "principal_refractive_indices": [2.323, 2.335, 2.358], "birefringence": 0.036, "reflectance_below_the_gap": 0.161, "electronic_polarisability_Å3_per_formula_unit": 15.4, "electronic_permittivity_tensor": [[5.39, 0, 0], [0, 5.45, 0], [0, 0, 5.56]], "born_charges_e": [{"site": "Ca", "mean": 2.47, "tensor": [[2.75, 0, 0], [0, 2.22, -0.05], [0, -0.25, 2.43]]}, {"site": "Zn", "mean": 2.22, "tensor": [[2.15, -0.24, -0.38], [0.4, 2.3, 0.14], [0.4, -0.21, 2.22]]}, {"site": "W", "mean": 3.77, "tensor": [[3.48, 0, 0], [0, 3.77, -0.32], [0, -0.63, 4.07]]}, {"site": "N1", "mean": -2.6, "tensor": [[-1.76, 0, 0], [0, -4.29, -0.52], [0, -0.25, -1.75]]}, {"site": "N2", "mean": -2.6, "tensor": [[-1.77, 0, 0], [0, -1.43, -0.29], [0, -0.23, -4.61]]}, {"site": "N3", "mean": -2.74, "tensor": [[-3.5, 1.19, -0.96], [0.85, -2.43, 0.3], [-1.11, 0.47, -2.29]]}]}, "ground_state": {"method": "r²SCAN", "program": "dft", "energy_above_hull_meV_per_atom": 4, "magnetic_order": "none"}, "run_times": {"this_property": ["HSE06 single point (16 atoms, 18 k-points): 16 s on 16 vCPUs (AMD EPYC).", "HSE06 DFPT permittivity and Born charges with their ground state (16 atoms, 18 k-points, further k-points of its own for the field's response): 84 s on 16 vCPUs (AMD EPYC).", "Together these used 27 vCPU-minutes."]}}